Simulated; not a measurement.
{"formula": "Rb4NaCe3O8", "space_group": "R-3m", "property": "electric field gradients and quadrupole couplings", "method": {"name": "r²SCAN+U (U = 1 eV on Ce)", "program": "dft", "known_error": "In our tests on 74 crystals, none a known magnet or with a U, 83 quadrupole couplings lay typically 10% from the measured ones, but small ones can be far off, and in four salts with nearly degenerate d orbitals Fe's Mössbauer splittings were mostly 1.6 to 3 times too large."}, "notes": ["The gradients are for atoms at rest. Vzz is the tensor's principal value of largest size. A coupling is the size of eQVzz/h, for the isotope's tabulated quadrupole moment Q (Stone, IAEA, INDC(NDS)-0833, 2021). A site's number counts its element's sites in the structure's order.", "Spin–orbit coupling is left out, which can move the gradients at and beside Ce. In our tests it moved some heavy elements' by next to nothing, and Bi's in Bi₂Se₃ by over half.", "The gradients are those of the magnetic state, whose order, uneven filling of the orbitals or slight distortion can give a site a gradient or an asymmetry that the structure's symmetry forbids. Where it makes a site's atoms differ, the largest is given. An NQR line leaves out the hyperfine field of that order, which would split it.", "The remaining notes are on the crystal's structure and ground state.", "r²SCAN+U can choose the wrong magnetic order, or give one to a crystal that really has none."], "caution": "The crystal's structure or ground state is in some doubt; see the notes after the results.", "values": {"sites": {"Rb1": {"Vzz_1e21_V_per_m2": -15.2, "asymmetry": 0.0, "isotope": "87Rb", "quadrupole_coupling_size_MHz": 48.9, "highest_NQR_line_MHz": 24.5}, "Rb2": {"Vzz_1e21_V_per_m2": -9.66, "asymmetry": 0.08, "isotope": "87Rb", "quadrupole_coupling_size_MHz": 31.2, "highest_NQR_line_MHz": 15.6}, "Na": {"Vzz_1e21_V_per_m2": 1.01, "asymmetry": 0.0, "Vzz_axis": "along c", "isotope": "23Na", "quadrupole_coupling_size_MHz": 2.54, "highest_NQR_line_MHz": 1.27}, "Ce": {"Vzz_1e21_V_per_m2": null}, "O1": {"Vzz_1e21_V_per_m2": 0.08, "asymmetry": 0.0, "isotope": "17O", "quadrupole_coupling_size_MHz": 0.048, "highest_NQR_line_MHz": 0.014}, "O2": {"Vzz_1e21_V_per_m2": 1.06, "asymmetry": 0.37, "isotope": "17O", "quadrupole_coupling_size_MHz": 0.653, "highest_NQR_line_MHz": 0.191}}}, "structure": {"cell": {"a": 7.186, "c": 19.448}, "sites": [["Rb", "3a", 0, 0, 0], ["Rb", "9e", 0.5, 0, 0], ["Na", "3b", 0, 0, 0.5], ["Ce", "9d", 0.5, 0, 0.5], ["O", "6c", 0, 0, 0.2284], ["O", "18h", 0.1519, 0.8481, 0.1076]], "relaxed_in": "r²SCAN+U (U = 1 eV on Ce)", "starting_structure": "a calculated one from the Alexandria database"}, "ground_state": {"method": "r²SCAN+U", "program": "dft", "energy_above_hull_meV_per_atom": 12, "magnetic_order": "ferromagnetic", "kind_of_order_is_decided_in_this_method": false}, "notes_on_the_results": {"notes": ["In 10²¹ V/m², Vzz comes out as +22.5 (asymmetry 0.35) at Ce. That isn't given as a value, since the f shell may be partly filled, and this calculation can't be relied on for which of its orbitals are filled.", "At Rb1, Rb2, O1 and O2, a coarser mesh of k-points may change the gradient by up to a quarter, or by 0.04 × 10²¹ V/m² where it is small.", "The remaining notes are on the crystal's structure and ground state.", "The magnetic order is undecided, since the lowest states are too close to rank with confidence.", "The electrons with a U may settle in several states, and this is the lowest that a search found in this cell.", "The ground state's Fermi level lies less than 0.1 eV above a gap of about 2.2 eV, with 1 electron between them for every 16 atoms, and about 0.1 eV below a gap of about 0.7 eV, with 2 holes between them for every 16 atoms.", "The crystal comes out as a metal with its U, which suits insulators: a U favours moments, and an order of charges or orbitals that would open a gap can be missed."]}, "run_times": {"this_property": ["r²SCAN+U single point with electric field gradients, 2 runs (16 atoms, spin-polarised): 30 s (7×7×7 k-mesh) and 64 s (9×9×9 k-mesh) on 16 vCPUs (AMD EPYC)."]}}